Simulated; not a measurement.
{"formula": "ErIrGa", "space_group": "Pnma", "property": "surface energy and work function", "of": {"face": "(1 0 0)", "termination": "Er, with Ga at 0.88 Å beneath it as cut"}, "method": {"name": "r²SCAN on a slab", "program": "our DFT code", "known_error": "In our r²SCAN tests, work functions were 0.2 eV too low on average and up to 0.7 (37 faces of 16 crystals), and five elements' mean surface energies within 21% of measurement; compounds' are untested."}, "notes": ["The surface stress is rough: in our test on one face of a metal, it went from 0.8 to 1.9 N/m with the mesh and the thickness.", "The cut breaks 18.3 Er–Ga (3.10 to 3.17 Å), 12.2 Er–Er (3.51 to 3.60 Å), 12.2 Er–Ir (2.96 Å), 6.1 Ga–Ga (3.16 Å) and 6.1 Ir–Ga (2.62 Å) bonds per nm², for the two new faces together.", "The slab is bare and stoichiometric. A learned potential (PET-OMat) chose its cut and starting positions, from which r²SCAN relaxed it. A reconstruction may have been missed, and no other thickness was tried.", "The values leave out spin–orbit coupling.", "The remaining notes are on the crystal's structure and ground state.", "Er is calculated as trivalent, with its 4f electrons held in the core, so their moment and levels are left out. Its PAW file is pslibrary's, regenerated with an added f projector that was set by agreement with VASP.", "The ground state's values with spin–orbit coupling are our DFT code's without it, plus the changes that VASP finds in r²SCAN, since our DFT code can't add it with our PAW files that hold 4f electrons in the core."], "structure": {"cell": {"a": 6.736, "b": 4.269, "c": 7.701}, "sites": [["Er", "4c", 0.0244, 0.25, 0.1867], ["Ir", "4c", 0.2683, 0.25, 0.887], ["Ga", "4c", 0.1544, 0.25, 0.5673]], "relaxed_in": "r²SCAN", "starting_structure": "a calculated one from the Materials Project", "slab": {"atoms": 24, "thickness_A": 13.5, "surface_cell": {"a": 4.27, "b": 7.7, "gamma": 90.0}}}, "values": {"surface_energy_J_per_m2": 1.49, "work_function_eV": 2.86, "tensile_surface_stress_averaged_over_directions_N_per_m": 1.9, "outer_atoms_move_out_from_slab_middle_A": {"Er": -0.21}}, "ground_state": {"method": "r²SCAN", "program": "our DFT code", "energy_above_hull_meV_per_atom": 0, "magnetic_order_without_4f_moments": "none"}, "run_times": {"this_property": ["The learned potential PET-OMat, first guess at the structure, which DFT may not use (12 atoms): 10 s on 4 vCPUs (AMD EPYC).", "The learned potential PET-OMat, screening and relaxations of candidate slabs, 4 runs (at most 112 atoms): from 49 s (1 face) to 2.8 min (13 faces) on 16 vCPUs, summing to 5.5 min.", "Our DFT code, r²SCAN relaxation in a fixed cell, 3 runs (cell with vacuum): from 33 s (24 atoms, 45 k-points, 5 steps) to 3.6 min (36 atoms, 36 k-points, 10 steps) on 16 vCPUs (Intel Xeon), summing to 5.0 min.", "Our DFT code, r²SCAN single point, 4 runs: from 28 s (12 atoms, 1,053 k-points) to 83 s (36 atoms, 78 k-points, cell with vacuum) on 16 vCPUs (Intel Xeon), summing to 3.8 min.", "Our DFT code, r²SCAN single point, 2 runs (12 atoms): 33 s (1,040 k-points) and 1.7 min (1,014 k-points) on 4 vCPUs.", "Together these used 4.0 vCPU-hours.", "These runs were for 3 cuts of its faces together."]}}